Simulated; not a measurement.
{"formula": "YNi2Cu4", "space_group": "I4/mmm", "property": "orbital make-up of the electronic states", "method": {"name": "r²SCAN, with Löwdin's projections of the states", "program": "our DFT code", "known_error": "In our tests on 61 crystals, our DFT code and VASP agreed within 0.05 eV on a centre and 1 point on a share nine times in ten, but another choice of orbitals often changes a share by 10 to 60% of itself, and typically moves a centre by 0.1 eV, or by 0.3 for an early metal's d and 0.7 for a metal's p."}, "notes": ["Our DFT code projects the states on free atoms' orbitals, made orthogonal by Löwdin's method, and our own script averages over energy, so counts and shares are approximate.", "A shell's centre is the mean energy of the middle 80% of its filled states, over all its element's atoms, and its marks are the means around their 10% and 90% points. Its count includes its share of the bonds, so a formally empty shell has one too.", "Energies are from the Fermi level, and states are counted down to −12 eV, or −17 for Y 4d. A shell may have gaps between its marks, so its centre is a mean and needn't be a level. Weight in a distant band can pull a mark far out, and the centre too.", "Densities of states are of both spins, and are converged to about 5%, except beside narrow peaks and in dips. Those at the Fermi level are averaged over about 0.1 eV, so beside a steep edge they take in its tail.", "The rest of the states lies in shells that aren't named, such as most elements' outer s, or in no orbital, as between the atoms. Most metals' empty p shells aren't projected on, so their neighbours' counts and shares take in part of that weight.", "The d shell of Y is wide enough to take in part of the neighbours' states, so its weight in the filled states and at the Fermi level can be too high."], "structure": {"cell": {"a": 6.223, "c": 4.808}, "sites": [["Y", "2a", 0, 0, 0], ["Ni", "4d", 0, 0.5, 0.25], ["Cu", "8h", 0.3062, 0.3062, 0]], "relaxed_in": "r²SCAN", "starting_structure": "a calculated one from the Alexandria database"}, "values": {"filled_shells": {"Y 4d": {"electrons_per_atom": 2.5, "centre_eV": -3.12, "lower_mark_eV": -5.5, "upper_mark_eV": -0.5}, "Ni 3d": {"electrons_per_atom": 8.9, "centre_eV": -1.59, "lower_mark_eV": -3.5, "upper_mark_eV": -0.5}, "Cu 3d": {"electrons_per_atom": 9.7, "centre_eV": -3.3, "lower_mark_eV": -4.4, "upper_mark_eV": -2.0}}, "states_at_the_fermi_level_per_eV_per_atom": 0.43, "mean_states_per_eV_per_atom_in_ranges_from_the_fermi_level": {"−1.5 to 0 eV": 1.21, "−0.3 to 0 eV": 0.42, "0 to 0.3 eV": 0.55, "0 to 1.5 eV": 0.48}, "shares_at_the_fermi_level_percent": {"Ni 3d": 37, "Y 4d": 20, "Cu 3d": 12, "the rest": 30}, "states_at_the_fermi_level_per_eV_per_atom_of_its_element": {"Y 4d": 0.61, "Ni 3d": 0.57, "Cu 3d": 0.091}}, "ground_state": {"method": "r²SCAN", "program": "our DFT code", "energy_above_hull_meV_per_atom": 69, "magnetic_order": "none"}, "notes_on_the_results": {"notes": ["Within 1.5 eV of the Fermi level the density of states, per eV and atom and averaged over about 0.1 eV, is highest (1.91) at −1.10 eV. Within 1.5 eV of the Fermi level it is lowest (0.32) at the upper end of that range."]}, "run_times": {"this_property": ["Our DFT code, r²SCAN single point with density of states (7 atoms, 9×9×9 k-mesh, 17×17×17 k-mesh for the density of states): 17 s on 16 vCPUs (AMD EPYC)."]}}